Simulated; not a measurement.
{"formula": "Co2Pt2GeSi", "space_group": "P4mm", "property": "relaxed structure and formation energy", "method": {"name": "r²SCAN", "program": "our DFT code", "known_error": "On magnetic metals in our tests, it missed measured formation enthalpies by 0.08 eV per atom and volumes by 2% on average. Its competing phases and elements may have used any of our builds. Put on one zero, their energies agreed within 0.13 meV per atom in nine of ten, but about one magnetic run in fifty ended in another state."}, "notes": ["A learned potential took the relaxation's first steps, and DFT finished it. No distortion of lower symmetry was looked for, except any that an order of spins or orbitals brings, so the crystal may be unstable against one.", "The values with spin–orbit coupling rest on a further run, with no atom moved and the spins started along c. All the others leave it out. In our tests on six compounds, our DFT code and VASP differed by 0.01 eV per atom on average in the coupling's effect on the formation energy.", "The hull is built from a list of measured and predicted phases of these elements, in the same method. Most of those were relaxed by a learned potential and then loosely by DFT, which in a few left the potential's cell as it was.", "In our tests the cohesive energies of 22 transition metals missed by 0.4 eV per atom on average, and a compound carries its elements' errors in proportion.", "The states at the Fermi level are averaged over about 0.1 eV.", "A label such as Pt1 counts that element's sites, in the structure's order.", "Our list of phases has no other structure of this formula, so none was compared.", "r²SCAN puts the magnetic metals Cr, Fe and Co too low in energy beside many of their compounds, so one that has been made can seem unstable, most of all where that element is among its competing phases. In our tests, the formation energies of CoSb, Co₂P, Zr₂Co, HfCo₂, FeGe, FeSi and Cr₃Si lay about 0.1 to 0.2 eV per atom above measured ones, but those of Pt's alloys with Cr or Fe (CrPt₃, FePt, FePt₃ and Fe₃Pt) lay about as far below.", "r²SCAN can give a metal moments that are too large, or that the real one lacks, and can choose the wrong order."], "caution": "Some of these results are doubtful; see the notes after them.", "values": {"formation_energy_eV_per_atom": -0.313, "energy_above_hull_meV_per_atom": 119, "cohesive_energy_eV_per_atom": 5.21, "band_gap_eV": 0.0, "states_at_fermi_level_per_eV_per_atom": 0.5, "unenhanced_sommerfeld_coefficient_mJ_per_K2_per_mol_of_atoms": 1.18, "density_g_per_cm3": 12.8, "volume_Å3_per_atom": 13.16, "magnetic_order": "ferromagnetic", "kind_of_order_is_decided_in_this_method": false, "net_moment_μB_per_formula_unit": 1.78, "formation_energy_with_spin_orbit_eV_per_atom": -0.29, "band_gap_with_spin_orbit_eV": 0.0, "states_at_fermi_level_with_spin_orbit_per_eV_per_atom": 0.53, "dimensions_of_bonding": 3, "is_polar": true, "nearest_neighbours_Å": {"Co–Si": 2.28, "Pt–Si": 2.35, "Co–Ge": 2.38, "Pt–Ge": 2.47}, "neighbours": {"Co": "2 Si at 2.28 Å, 2 Ge at 2.38 Å, 4 Co at 2.54 Å and 4 Pt (2 at 2.75 and 2 at 2.97 Å) [cuboctahedron]", "Pt1": "1 Ge at 2.47 Å, 4 Si at 2.63 Å, 4 Co at 2.75 Å and 4 Pt at 3.04 Å", "Pt2": "1 Si at 2.35 Å, 4 Ge at 2.66 Å, 4 Co at 2.97 Å and 4 Pt at 3.04 Å", "Ge": "4 Co at 2.38 Å and 5 Pt (1 at 2.47 and 4 at 2.66 Å)", "Si": "4 Co at 2.28 Å and 5 Pt (1 at 2.35 and 4 at 2.63 Å)"}, "shortest_distances_of_other_pairs_Å": {"Ge–Ge": 3.59, "Si–Si": 3.59, "Ge–Si": 3.91}, "lowest_mixture_of_other_formulas": [{"formula": "Pt2Si", "space_group": "I4/mmm", "share_of_atoms": 0.375, "formation_energy_eV_per_atom": -0.769, "structure_is_from": "the Materials Project"}, {"formula": "CoPtGe2", "space_group": "P2_1/m", "share_of_atoms": 0.333, "formation_energy_eV_per_atom": -0.311, "structure_is_by_analogy": true}, {"formula": "Co3Si", "space_group": "Fm-3m", "share_of_atoms": 0.167, "formation_energy_eV_per_atom": -0.24, "structure_is_by_analogy": true}, {"formula": "Co", "share_of_atoms": 0.125}], "energy_above_that_mixture_meV_per_atom": 119}, "structure": {"cell": {"a": 3.592, "c": 6.123}, "sites": [["Co", "2c", 0.5, 0, 0], ["Pt", "1a", 0, 0, 0.3408], ["Pt", "1b", 0.5, 0.5, 0.6141], ["Ge", "1a", 0, 0, 0.744], ["Si", "1b", 0.5, 0.5, 0.2305]], "relaxed_in": "r²SCAN", "before_relaxation": {"source": "a calculated one from the Open Quantum Materials Database", "space_group": "P4mm", "cell": {"a": 3.622, "c": 6.108}, "sites": [["Co", "2c", 0.5, 0, 0], ["Pt", "1a", 0, 0, 0.3448], ["Pt", "1b", 0.5, 0.5, 0.618], ["Ge", "1a", 0, 0, 0.7518], ["Si", "1b", 0.5, 0.5, 0.2289]]}}, "notes_on_the_results": {"notes": ["The formation energy is relative to ferromagnetic fcc Co (lower in r²SCAN than its usual form), fcc Pt, diamond Ge and diamond Si.", "The magnetic order is undecided, since the lowest states are too close to rank with confidence."]}, "run_times": {"relaxation_and_ground_state": ["The learned potential PET-OMat, first guess at the structure, which DFT may not use (6 atoms): 13 s on 4 vCPUs (AMD EPYC).", "Our DFT code, r²SCAN single point, 6 runs: from 9 s (6 atoms, 576 k-points, light settings) to 30 s (6 atoms, 1,152 k-points, spin-polarised) on 4 vCPUs (AMD EPYC), summing to 1.8 min.", "Our DFT code, r²SCAN single point, 8 runs (spin-polarised): from 15 s (12 atoms, 288 k-points, light settings) to 84 s (24 atoms, 288 k-points) on 16 vCPUs, summing to 4.6 min.", "Our DFT code, r²SCAN relaxation, 4 runs (spin-polarised): from 18 s (6 atoms, 490 k-points, 6 steps) to 1.9 min (24 atoms, 120 k-points, 8 steps) on 16 vCPUs (AMD EPYC), summing to 4.0 min.", "Our DFT code, r²SCAN relaxation (6 atoms, 486 k-points, 6 steps): 21 s on 4 vCPUs (AMD EPYC).", "Our DFT code, r²SCAN single point, 2 runs (spin-polarised, light settings): 85 s (12 atoms, 288 k-points) and 4.7 min (6 atoms, 576 k-points) on 4 vCPUs (AMD EPYC).", "Our DFT code, r²SCAN relaxation, 2 runs (12 atoms, 243 k-points, spin-polarised, 10 steps): 3.8 to 4.1 min each on 16 vCPUs (AMD EPYC).", "Our DFT code, r²SCAN single point with band energies (6 atoms, 1,152 k-points, bands at 260 k-points, spin-polarised): 21 s on 16 vCPUs (AMD EPYC).", "Our DFT code, r²SCAN single point with density of states (6 atoms, 216 k-points, 1,728-point k-mesh for the density of states, spin-polarised): 21 s on 4 vCPUs (AMD EPYC).", "Our DFT code, r²SCAN+SOC single point with density of states (6 atoms, 216 k-points, 1,728-point k-mesh for the density of states): 16 s on 16 vCPUs (Intel Xeon).", "Together these used 5.2 vCPU-hours."]}}